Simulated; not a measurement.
{"formula": "MgGa4", "space_group": "I4/mmm", "property": "electric field gradients and quadrupole couplings", "method": {"name": "r²SCAN", "program": "dft", "known_error": "In our tests on 74 crystals, 83 quadrupole couplings of various elements lay typically 10% from the measured ones, and within 25% four times in five, though small ones can be far off."}, "notes": ["The gradients are for atoms at rest. Vzz is the tensor's principal value of largest size. A coupling is the size of eQVzz/h, for the isotope's tabulated quadrupole moment Q (Stone, IAEA, INDC(NDS)-0833, 2021). A site's number counts its element's sites in the structure's order."], "caution": "Some of these results are doubtful; see the notes after them.", "structure": {"cell": {"a": 4.172, "c": 10.983}, "sites": [["Mg", "2a", 0, 0, 0], ["Ga", "4d", 0, 0.5, 0.25], ["Ga", "4e", 0, 0, 0.3905]], "relaxed_in": "r²SCAN", "starting_structure": "a guess, made by putting other elements into another crystal's structure, and relaxing or resizing it with learned potentials"}, "values": {"sites": {"Mg": {"Vzz_1e21_V_per_m2": 0.28, "asymmetry": 0.0, "isotope": "25Mg", "quadrupole_coupling_size_MHz": 1.35, "highest_NQR_line_MHz": 0.405}, "Ga1": {"Vzz_1e21_V_per_m2": -3.07, "asymmetry": 0.0, "Vzz_axis": "along c", "isotope": "69Ga", "quadrupole_coupling_size_MHz": 12.7, "highest_NQR_line_MHz": 6.35}, "Ga2": {"Vzz_1e21_V_per_m2": -4.36, "asymmetry": 0.0, "Vzz_axis": "along c (towards a neighbouring Ga)", "isotope": "69Ga", "quadrupole_coupling_size_MHz": 18.0, "highest_NQR_line_MHz": 9.01}}}, "ground_state": {"method": "r²SCAN", "program": "dft", "energy_above_hull_meV_per_atom": 94, "magnetic_order": "none"}, "notes_on_the_results": {"notes": ["By Löwdin's projections, Ga1's p orbital along the axis of Vzz holds 0.79 electrons, and the two across it 0.63 each on average; Ga2's p orbital along the axis of Vzz holds 0.83 electrons, and the two across it 0.83 each on average. These counts move charge from anions to cations, so they compare only between sites with like neighbours, and to about 0.03 electron. In our tests an imbalance of under 0.2 electron followed the gradient poorly.", "At Mg, a coarser mesh of k-points may change the gradient by up to a quarter, or by 0.04 × 10²¹ V/m² where it is small."]}, "run_times": {"this_property": ["r²SCAN single point with electric field gradients, 2 runs (5 atoms): 23 s (1,944 k-points) and 40 s (4,000 k-points) on 4 vCPUs (Intel Xeon).", "r²SCAN single point (5 atoms, 864 k-points): 11 s on 4 vCPUs (Intel Xeon).", "Together these used 4.9 vCPU-minutes."]}}